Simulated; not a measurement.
{"formula": "HfGa2Al8", "space_group": "Immm", "property": "plasma frequency and Fermi velocity", "method": {"name": "r²SCAN", "program": "The DFT code and BoltzTraP2 26.3.1", "known_error": "In our tests on 28 metals, its plasma frequencies missed the measured ones by 13% in the median and were mostly too high, most of all in the magnets Fe and FeSn, at 1.7 and 2.6 times the measured."}, "notes": ["BoltzTraP2 interpolated the bands from 1272 irreducible k-points. The sums over the Fermi surface are at 300 K, without spin–orbit coupling. The plasma frequency is Drude's, unscreened. All electrons are taken to have one mean free path λ, which isn't calculated. Correlations that make electrons heavier are left out."], "values": {"plasma_frequency_eV": 5.54, "rms_fermi_velocity_1e5_m_per_s": 7.56, "resistivity_times_mean_free_path_1e-16_ohm_m2": 12.8, "lowest_plasma_frequency_eV": 5.52, "highest_plasma_frequency_eV": 5.58, "resistivity_times_mean_free_path_along_best_axis_1e-16_ohm_m2": 12.5, "resistivity_times_mean_free_path_along_worst_axis_1e-16_ohm_m2": 13.0}, "structure": {"cell": {"a": 3.872, "b": 8.157, "c": 12.142}, "sites": [["Hf", "2a", 0, 0, 0], ["Ga", "4i", 0, 0, 0.3608], ["Al", "4h", 0, 0.2473, 0.5], ["Al", "4j", 0.5, 0, 0.1781], ["Al", "8l", 0, 0.2513, 0.1662]], "relaxed_in": "r²SCAN", "starting_structure": "a calculated one from the Alexandria database"}, "ground_state": {"method": "r²SCAN", "program": "dft", "energy_above_hull_meV_per_atom": 67, "magnetic_order": "none"}, "notes_on_the_results": {"notes": ["The plasma frequency is 5.58 eV along c, 5.53 along a and 5.52 along b, with a root mean square of 5.54. On their own k-mesh, these sums have 0.36 states per eV and atom at the Fermi level.", "The resistivity times λ is 12.5 × 10⁻¹⁶ Ω m² along c, 12.9 along a and 13.0 along b, with a harmonic mean of 12.8."]}, "run_times": {"this_property": ["r²SCAN single point with band energies, 7 runs (11 atoms, 288 k-points): from 7 s (bands at 76 k-points) to 29 s (bands at 1,272 k-points) on 16 vCPUs (AMD EPYC), summing to 1.9 min.", "BoltzTraP2, band interpolation and Boltzmann transport, 4 runs (11 atoms, 7 bands): from 9 s (76 irreducible k-points) to 13 s (1,272 irreducible k-points) on 4 vCPUs (AMD EPYC), summing to 45 s.", "Together these used 33 vCPU-minutes."]}}